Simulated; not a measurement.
{"formula": "K5Li2EuF10", "space_group": "Pnma", "property": "lattice thermal conductivity", "of": {"temperature_K": 300}, "method": {"name": "the phonons' Boltzmann equation with three-phonon, four-phonon and isotope scattering but none by spins, and wave-like tunnelling between branches, on forces from r²SCAN", "program": "The DFT code, phono3py 4.13 and FourPhonon 1.3, with our own scripts for the force constants", "known_error": "In our test of r²SCAN near 300 K on 7 crystals with such strongly damped phonons, it was typically a factor of 1.4 from the measured value, and mostly too low. None of those was a metal or a magnet, or held hydrogen."}, "notes": ["The conductivity is a mean over directions, for the perfect lattice as it is at 0 K, whether or not that survives to this temperature.", "The force constants were fitted to the forces in 36 randomly displaced supercells, with Born charges found by perturbation theory with PBEsol+U, on the crystal as relaxed in that, with a U of 8.8 eV on Eu.", "The forces are those of the ferromagnetic state that was calculated, at 0 K. Heat that the spins carry is left out, and so is their scattering of phonons. That scattering would lower the lattice's part, above all where the spins are disordered. In our test at 300 K, MnF₂, MnO and MnTe, and NiO and Fe₂O₃ with a U, came out at 0.7 to 1.4 times their measured conductivities, but Cr₂O₃ at 3.4 times.", "The strongest bonds set the cubic forces' share, which says little of a loosely held atom.", "The carriers' medians are weighted by the heat that each mode carries, and that of the free path needn't be the product of the other two. These medians follow whichever modes still carry the heat, so more scattering can raise them.", "Branches are counted from the lowest at each wavevector.", "The phonons' mesh has 45 wavevectors, and a listed mode's share of the heat is that of all its equivalent wavevectors together. The modes nearest Γ also stand for the longer waves that the mesh misses, so their shares, and those of the lowest frequencies, depend on the mesh.", "Tunnelling between branches is in the conductivity, and is left out of the shares of the heat and of the medians.", "An element's sites are numbered in the order in which the structure lists them.", "The heat capacity and the diffusivity too are the vibrations' alone.", "Wavevectors q are in the reciprocal axes of the conventional cell.", "The remaining notes are on the crystal's structure and ground state.", "r²SCAN puts Eu's filled 4f levels too high, which narrows the gap of a compound of divalent Eu or closes it, and its volume can be 5% too small. It also binds trivalent Eu too weakly, by about 0.6 eV for each Eu atom beyond its usual error, in our test against measurement.", "Beside the open 4f shell of trivalent Ce, Eu or Yb, the gap in r²SCAN usually opens at the 4f levels, and was 4 to 8 times too narrow in our tests on five oxides.", "r²SCAN can choose the wrong magnetic order, or give one to a crystal that really has none."], "caution": "Some of these results are doubtful; see the notes after them.", "values": {"conductivity_W_per_m_K": 1.0, "conductivity_by_axis_W_per_m_K": {"a": 0.96, "b": 1.0, "c": 1.1}, "isotopically_pure_conductivity_W_per_m_K": 1.0, "conductivity_in_100_nm_grains_W_per_m_K": 0.98, "conductivity_by_axis_within_one_100_nm_grain_W_per_m_K": {"a": 0.9, "b": 0.97, "c": 1.1}, "frequency_below_which_heat_is_carried_in_100_nm_grains_cm-1": {"50%": 46, "90%": 137}, "percent_of_heat_by_the_lowest_three_branches_in_100_nm_grains": 50, "lattice_thermal_diffusivity_mm2_per_s": 0.42, "isochoric_heat_capacity_MJ_per_m3_K": 2.46, "heat_carriers": {"median_free_path_nm": 7.1, "median_speed_km_per_s": 2.2, "median_lifetime_ps": 3.2, "percent_of_heat_capacity_that_carries_half_the_heat": 0.58}, "frequency_below_which_heat_is_carried_cm-1": {"50%": 45, "90%": 121}, "percent_of_heat_by_frequency_cm-1": {"0 to 25": 14, "25 to 50": 53, "50 to 75": 15, "75 to 100": 7, "100 to 125": 2, "125 to 150": 2, "150 to 175": 2, "175 to 200": 1, "200 to 225": 1, "over 225": 5}, "percent_of_heat_by_branch": {"1": 21, "2": 21, "3": 10, "4": 6, "5": 14, "6": 4, "7 to 216": 24}, "modes_that_carry_the_most_heat": [{"branch": 5, "at": "q = (0, 0, 1/5)", "equivalent_wavevectors": 2, "frequency_cm-1": 46, "speed_km_per_s": 4.2, "lifetime_ps": 6.8, "percent_of_heat": 6.9}, {"branch": 5, "at": "q = (1/3, 0, 1/5)", "equivalent_wavevectors": 4, "frequency_cm-1": 49, "speed_km_per_s": 3.3, "lifetime_ps": 4.2, "percent_of_heat": 4.4}, {"branch": 1, "at": "q = (1/3, 0, 0)", "equivalent_wavevectors": 2, "frequency_cm-1": 13, "speed_km_per_s": 2.3, "lifetime_ps": 29, "percent_of_heat": 3.6}, {"branch": 1, "at": "q = (1/3, 0, 1/5)", "equivalent_wavevectors": 4, "frequency_cm-1": 25, "speed_km_per_s": 2.2, "lifetime_ps": 7.5, "percent_of_heat": 3.6}, {"branch": 2, "at": "q = (1/3, 0, 0)", "equivalent_wavevectors": 2, "frequency_cm-1": 15, "speed_km_per_s": 2.7, "lifetime_ps": 20, "percent_of_heat": 3.5}, {"branch": 2, "at": "q = (1/3, 0, 1/5)", "equivalent_wavevectors": 4, "frequency_cm-1": 32, "speed_km_per_s": 2.7, "lifetime_ps": 4.8, "percent_of_heat": 3.5}, {"branch": 3, "at": "q = (1/3, 0, 0)", "equivalent_wavevectors": 2, "frequency_cm-1": 22, "speed_km_per_s": 3.5, "lifetime_ps": 11, "percent_of_heat": 3.3}, {"branch": 1, "at": "q = (1/3, 1/3, 0)", "equivalent_wavevectors": 4, "frequency_cm-1": 39, "speed_km_per_s": 2.2, "lifetime_ps": 3.7, "percent_of_heat": 2.9}], "heat_capacity_weighted_anharmonic_linewidth_percent_of_frequency": 5.5, "cubic_forces_at_classical_thermal_displacements_percent_of_harmonic": 24, "four_phonon_percent_of_heat_carrying_phonons_scattering": 11, "tunnelling_percent_of_conductivity": 48}, "structure": {"cell": {"a": 20.379, "b": 7.722, "c": 6.827}, "sites": [["K", "4c", 0.1378, 0.25, 0.064], ["K", "8d", 0.0431, 0.5218, 0.7471], ["K", "8d", 0.2171, 0.025, 0.5708], ["Li", "4c", 0.0778, 0.25, 0.4713], ["Li", "4c", 0.3269, 0.25, 0.3421], ["Eu", "4c", 0.3929, 0.25, 0.7613], ["F", "4c", 0.1269, 0.25, 0.6887], ["F", "4c", 0.2402, 0.25, 0.2898], ["F", "4c", 0.2819, 0.25, 0.8031], ["F", "4c", 0.3684, 0.25, 0.1038], ["F", "4c", 0.4805, 0.25, 0.5428], ["F", "4c", 0.4913, 0.25, 0.9519], ["F", "8d", 0.0901, 0.0381, 0.3472], ["F", "8d", 0.1469, 0.5747, -0.0012]], "relaxed_in": "r²SCAN", "starting_structure": "a measured one from the Crystallography Open Database"}, "ground_state": {"method": "r²SCAN", "program": "dft", "energy_above_hull_meV_per_atom": 0, "magnetic_order": "ferromagnetic", "kind_of_order_is_decided_in_this_method": false}, "notes_on_the_results": {"notes": ["The conductivity would be 7% higher without four-phonon scattering, and unchanged in the relaxation-time approximation.", "Our own correction for the longest sound waves, which phono3py's mesh samples poorly, gives 8% of the conductivity.", "The grains' walls are taken to scatter every phonon. The conductivity in grains includes 0.50 W/(m K) of tunnelling, which was calculated again with the walls' scattering added to the modes' widths. The values by axis within one grain include tunnelling.", "Tunnelling isn't calculated again for the mean values without four-phonon scattering and with one isotope of each element, but is held at 0.50 W/(m K).", "By the fitted force constants, the lowest optical mode at Γ is 34 cm⁻¹, moving the atoms mostly along c, with 34% of its kinetic energy on F, 33% on Eu and 30% on K (18% on K2 and 11% on K1); and the lowest mode of the waves that double the cell, at q = (1/2, 0, 0), is 19 cm⁻¹, moving the atoms mostly along c, with 35% of its kinetic energy on K (14% on K3 and 14% on K2), 34% on F and 28% on Eu. Under 40 cm⁻¹ the fit can be off by tens of cm⁻¹, and can hide a weak instability. A mode can be low because its atoms are heavy, so these shares needn't show which atom is held most loosely.", "At 300 K its phonons are strongly damped. Heat then also shifts their frequencies, which is left out, and can change the value by a third or more.", "A separate calculation of its harmonic spectrum, by frozen waves, found no imaginary mode at its own wavevectors.", "The remaining notes are on the crystal's structure and ground state.", "Its Eu has a moment of about 6 μB, which marks it as trivalent, or nearly so. The real trivalent ion has no moment in its ground state, since its orbital moment, which is left out here, cancels its spin. r²SCAN also puts its one empty majority-spin 4f level at or just above the Fermi level, which closes any real gap or makes it far too narrow.", "The magnetic order is undecided, since the lowest states are too close to rank with confidence."]}, "run_times": {"this_property": ["Drawing of randomly displaced supercells: 8 s on 4 vCPUs (Intel Xeon).", "r²SCAN single point, 36 runs (spin-polarised): from 1.8 min (216 atoms, 2 k-points) to 34 min (360 atoms, 2 k-points) on 16 vCPUs (Intel Xeon), summing to 6.2 h.", "r²SCAN single point, 4 runs (360 atoms, spin-polarised): from 9.7 min to 16 min (both of those: 3 k-points) on 32 vCPUs (Intel Xeon), summing to 53 min.", "PBEsol+U single point, 3 runs (72 atoms, spin-polarised): from 35 s to 98 s (both of those: 12 k-points) on 16 vCPUs (Intel Xeon), summing to 3.5 min.", "PBEsol+U search for the lowest filling of the orbitals (72 atoms, 4 k-points, spin-polarised, light settings): 2.7 min on 16 vCPUs (AMD EPYC).", "PBEsol+U relaxation (72 atoms, 12 k-points, spin-polarised, 5 steps): 84 s on 16 vCPUs (Intel Xeon).", "PBEsol+U single point with band energies, 2 runs (72 atoms, 40 k-points, spin-polarised): 53 s (bands at 5 k-points) and 87 s (bands at 33 k-points) on 16 vCPUs (Intel Xeon).", "PBEsol+U DFPT permittivity and Born charges with their ground state (72 atoms, 12 k-points, spin-polarised): 58 min on 16 vCPUs (Intel Xeon).", "phono3py and FourPhonon, phonon Boltzmann transport with three-phonon scattering and randomly sampled four-phonon processes, after a fit of force constants to given forces (72 atoms, 45 three-phonon q-points): 15 min on 16 vCPUs (AMD EPYC).", "Together these used 150 vCPU-hours."]}}